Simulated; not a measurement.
{"formula": "Nd3SbO7", "space_group": "Cmcm", "property": "Bader charges", "method": {"name": "r²SCAN, with Bader's analysis of the density", "program": "our DFT code", "known_error": "In our tests on ten compounds of lanthanides with 4f in the core, our DFT code's charge on the lanthanide was 0.03 to 0.08 e higher than VASP's, and no other element's differed by more."}, "notes": ["Sites are numbered by element in the order of the structure's list, and are given only where an element's atoms differ by 0.05 e or more.", "A Bader charge is not an oxidation state: in a salt it's usually smaller, and in an alloy it also counts how the atoms share the space.", "Our own script averages the atoms' charges, and gives any maximum of the density on a bond between two like atoms of a non-metal or metalloid to those atoms.", "The values leave out spin–orbit coupling.", "The remaining notes are on the crystal's structure and ground state.", "Nd is calculated as trivalent, with its 4f electrons held in the core, so their moment and levels are left out. Its PAW file is pslibrary's, regenerated with an added f projector that was set by agreement with VASP.", "The gap in r²SCAN is usually too narrow, but the 4f levels that are left out, above all Pr's and Tb's, can really lie inside a wide gap, and make the real one narrower still.", "The ground state's values with spin–orbit coupling are our DFT code's without it, plus the changes that VASP finds in r²SCAN, since our DFT code can't add it with our PAW files that hold 4f electrons in the core."], "values": {"mean_charges_e": {"Nd": 2.22, "Sb": 3.05, "O": -1.39}, "charges_of_unlike_sites_e": {"O1": -1.42, "O2": -1.36, "O3": -1.44, "O4": -1.37}, "mean_basin_volumes_Å3": {"Nd": 16.5, "Sb": 9.2, "O": 14.6}}, "structure": {"cell": {"a": 7.664, "b": 10.884, "c": 7.712}, "sites": [["Nd", "4a", 0, 0, 0], ["Nd", "8g", 0.2338, 0.2669, 0.25], ["Sb", "4b", 0, 0.5, 0], ["O", "4c", 0, 0.1344, 0.25], ["O", "4c", 0, 0.4391, 0.25], ["O", "4c", 0, 0.8703, 0.25], ["O", "16h", 0.19, 0.3782, 0.5282]], "relaxed_in": "r²SCAN", "starting_structure": "a calculated one from the Materials Project"}, "ground_state": {"method": "r²SCAN", "program": "our DFT code", "energy_above_hull_meV_per_atom": 0, "magnetic_order_without_4f_moments": "none"}, "run_times": {"this_property": ["Our DFT code, r²SCAN single point with Bader charges (22 atoms, 128 k-points): 50 s on 4 vCPUs (AMD EPYC)."]}}